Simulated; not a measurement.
{"formula": "Sr2NiIr3Sn4", "space_group": "P-4m2", "property": "Mössbauer parameters", "of": {"nucleus": "193Ir"}, "method": {"name": "r²SCAN", "program": "dft", "known_error": "These runs use's own PAW data, which differ from the ground state's."}, "notes": ["Spin–orbit coupling is left out, which can move the gradients at and beside Ir and Sn. In our tests it moved some heavy elements' by next to nothing, and Bi's in Bi₂Se₃ by over half.", "The line was fitted to shifts from −2.26 to +0.26 mm/s, so one outside that range may be further off."], "structure": {"cell": {"a": 4.562, "c": 10.635}, "sites": [["Sr", "2g", 0, 0.5, 0.2429], ["Ni", "1a", 0, 0, 0], ["Ir", "1b", 0.5, 0.5, 0], ["Ir", "2g", 0, 0.5, 0.6312], ["Sn", "1c", 0.5, 0.5, 0.5], ["Sn", "1d", 0, 0, 0.5], ["Sn", "2g", 0, 0.5, 0.8798]], "relaxed_in": "r²SCAN", "starting_structure": "a calculated one from the Alexandria database"}, "values": {"sites": {"Ir1": {"isomer_shift_mm_per_s": -0.03, "quadrupole_splitting_mm_per_s": 0.87, "Vzz_1e21_V_per_m2": 5.62, "asymmetry": 0, "Vzz_axis": "along c"}, "Ir2": {"isomer_shift_mm_per_s": 0.36, "quadrupole_splitting_mm_per_s": -1.05, "Vzz_1e21_V_per_m2": -6.8, "asymmetry": 0.04, "Vzz_axis": "along c (towards a neighbouring Sn)"}}, "mean_isomer_shift_mm_per_s": 0.23}, "ground_state": {"method": "r²SCAN", "program": "dft", "energy_above_hull_meV_per_atom": 30, "magnetic_order": "none"}, "notes_on_the_results": {"notes": ["The parameters are for atoms at rest. Velocities are for the γ ray of 73 keV. The splitting has the sign of eQVzz, for the ground level's tabulated quadrupole moment Q of +751 mb (Stone, IAEA, INDC(NDS)-0833, 2021). A site's number counts its element's sites in the structure's order.", "By Löwdin's projections in the DFT code, Ir1's d orbitals hold 8.26 electrons, and dxy + dx²−y² − (dxz + dyz)/2 − dz² is −0.22, with z along the axis of Vzz; Ir2's d orbitals hold 8.27 electrons, and dxy + dx²−y² − (dxz + dyz)/2 − dz² is +0.01, with z along the axis of Vzz. These counts move charge from anions to cations, so they compare only between sites with like neighbours, and to about 0.03 electron. A positive imbalance makes Vzz more positive, but uneven p orbitals, which aren't counted, often outweigh it.", "The isomer shift is against Ir metal, from the density at the nucleus by a straight line that is fitted to the measured shifts of 7 sites. So few sites make the known error itself unsure, and five of them are complex ions, which we calculated in salts of our own choice."]}, "run_times": {"this_property": ["r²SCAN single point with electric field gradients (10 atoms, 1,800 k-points): 2.9 min on 4 vCPUs (Intel Xeon).", "r²SCAN single point with electric field gradients on a coarser k-mesh as a check (10 atoms, 784 k-points): 50 s on 4 vCPUs (Intel Xeon).", "r²SCAN single point (10 atoms, 384 k-points): 47 s on 4 vCPUs (AMD EPYC).", "Together these used 18 vCPU-minutes."]}}